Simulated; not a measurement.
{"formula": "V3NiAl", "space_group": "P2_1/m", "property": "magnetic ground state among collinear orders", "method": {"name": "r²SCAN", "program": "dft", "known_error": "On metals of V to Ni other than oxides and halides in our tests, it told rightly whether a magnet has a net moment or is an antiferromagnet in 82 of 96, made strong magnets' net moments 14% too large on average, and gave moments to 13 of 22 that have no magnetic order. Its competing phases and elements may have used any of our builds. Put on one zero, their energies agreed within 0.13 meV per atom in nine of ten, but about one magnetic run in fifty ended in another state."}, "notes": ["The moments are spins alone, and a site's is that within a sphere whose radius is about 0.4 of its atom's shortest bond.", "A label such as V1 counts that element's sites, in the structure's order.", "Plain r²SCAN's moments in the antiferromagnetic metals that we tested were about right where the measured ones are large, but 1 to 2 μB too high where those are about 2 μB or less. Plain r²SCAN also gives moments, small or large, to many metals that have no magnetic order."], "caution": "Some of these results are doubtful; see the notes after them.", "values": {"magnetic_order": "antiferromagnetic", "kind_of_order_is_decided_in_this_method": true, "net_moment_μB_per_formula_unit": 0.0, "site_moments_μB": {"V1": [1.46, -1.46], "V2": [0.49, -0.49], "V3": [0.74, -0.74], "Ni": [0.29, -0.29]}, "list_of_orders": [{"order": "the ground state's order (spins opposed in all of the V1–V3 pairs at 2.47 Å, none of the V3–V3 pairs at 2.57 Å, none of the V2–V2 pairs at 2.59 Å, none of the V1–V2 pairs at 2.65 Å and none of the V1–V1 pairs at 4.77 Å)", "energy_meV_per_magnetic_atom": -37}, {"order": "spins opposed in all of the V1–V3 pairs at 2.47 Å, none of the V3–V3 pairs at 2.57 Å, none of the V2–V2 pairs at 2.59 Å, all of the V1–V2 pairs at 2.65 Å and none of the V1–V1 pairs at 4.77 Å (0.2 to 1.0 μB on V)", "energy_meV_per_magnetic_atom": 0}, {"order": "spins opposed in all of the V1–V3 pairs at 2.47 Å, none of the V3–V3 pairs at 2.57 Å, all of the V2–V2 pairs at 2.59 Å, none of the V1–V2 pairs at 2.65 Å and none of the V1–V1 pairs at 4.77 Å", "energy_meV_per_magnetic_atom": 1.3}]}, "structure": {"cell": {"a": 5.008, "b": 4.135, "c": 6.471, "beta": 103.56}, "sites": [["V", "2e", 0.0549, 0.25, 0.3464], ["V", "2e", 0.6587, 0.25, 0.5456], ["V", "2e", 0.8455, 0.25, 0.9555], ["Ni", "2e", 0.4501, 0.25, 0.1536], ["Al", "2e", 0.2682, 0.25, 0.765]], "relaxed_in": "r²SCAN", "starting_structure": "a calculated one from the Alexandria database"}, "ground_state": {"method": "r²SCAN", "program": "dft", "energy_above_hull_meV_per_atom": 54}, "notes_on_the_results": {"notes": ["By their coarse meshes of k-points, the list's energies can be several meV off.", "Spins are opposed in all of the V1–V3 pairs at 2.50 Å and in none of the V3–V3 pairs at 2.57 Å.", "This is the lowest state found from 40 collinear starts. The list's distances and energies, per magnetic atom, are from rougher runs with fewer k-points, on the structure relaxed from parallel spins. With the two compared states relaxed and with the full k-points, this state lies 44 meV per magnetic atom below the state that parallel spins led to. Some spins of a parallel start turned over by themselves, so there is no relaxed parallel state to compare with. The list leaves out further states, from +2.4 up. The atoms that count as magnetic here are 2/3 of the V."]}}